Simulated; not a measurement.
{"step": "Ru(acac)2(CO)2* → Ru(CH3C(O)CHC(CH2)O)(acac)(CO)2* + H*", "abbreviations": {"acac": "acetylacetonate, C5H7O2"}, "face": "Ru(10-11)", "about": "Part of a network of reactions for the thermal atomic layer deposition of Ru on itself. The slab was cut from the crystal at rev-vdW-DF2's lattice (a = 2.711, c = 4.276 Å), and is 6.5 Å thick, with its lowest 50% of atoms held. In rev-vdW-DF2 its surface energy is 10% above that of the lowest face that was tried, (0001). In rev-vdW-DF2's tests of this slab with Cl, CO and an adatom, a finer k-mesh than the energies' moved an energy of adsorption by up to 0.02 eV (1.0%), a wider cell (where the site was the same) by 0.008 eV (0.4%), and more held layers by 0.09 eV (4.8%), where the percentages are of those energies' mean size.", "method": "Plane-wave PAW DFT in our DFT code. rev-vdW-DF2 made the structures and vibrations, from starts that learned potentials proposed, and r²SCAN+rVV10, optB88-vdW and RPBE are single points on those structures. optB88-vdW is close kin to rev-vdW-DF2, so their agreement shows little, and RPBE has no dispersion, so it binds large fragments too weakly. A star marks what is adsorbed. Each fragment is alone in its cell on a clean face, where a film that grows is crowded and rough. Energies are electronic, with no zero-point energy unless they say so. The slab is Ru96, with its lowest 48 atoms held, in a cell of 1.59 nm² by 27.5 Å, with a dipole correction. Its k-mesh is 2×2 shifted for structures and 2×2 shifted for energies, which are extrapolated from a Gaussian smearing of 0.2 eV. Each energy had a search for lower electronic states. rev-vdW-DF2's also tested for a magnet, and the other methods have spin only where it found one. Wavenumbers are with the slab held still, so by the reduced mass the stretch of a bond to one of its atoms is too low, by up to about half where that atom is much the lighter. Reactants and products are each at their lowest found, and apart, from runs that aren't among those timed here. For a metal complex that any cycle doses, a whole silane, H2, O2, O3 and N2O, that is only among the forms in which it lands from the gas. Free molecules and solids were relaxed in rev-vdW-DF2 too, in cells and meshes of their own, and each method has one cutoff for them and the slab. Atoms count as bonded within 1.22 times the sum of their covalent radii plus 0.1 Å, and hollows of different stacking aren't told apart.", "search": "The learned potential PET-MAD began 18 scans and 40 guesses with the bonds half made, and refined the lowest, which it also tried at 24 other places. Another learned potential climbed from 32 copies of the lowest tops. A second search began from a low pose of Ru(acac)2(CO)2* that DFT had relaxed. DFT tried 5 of the lowest paths, and a lower one may exist. Moves between sites and conformers are taken to be faster than the step. One calculator jumped between all these structures, which is the likely cause of any warning on its trajectory's energy.", "known_errors": ["Against 15 barriers of small molecules on Ru, Rh, Ir and NiAl, derived from measurements (three are those of functionals that match molecular beams, one of them RPBE), the mean absolute error was 0.41 eV (46% of the mean size) in rev-vdW-DF2, 0.50 (55%) in r²SCAN+rVV10, 0.35 (39%) in optB88-vdW and 0.16 (18%) in RPBE. On average rev-vdW-DF2 put the 7 from the gas 0.56 eV (77%) too low, the 5 splittings on the surface 0.29 eV (31%) too low and the 3 recombinations 0.28 eV (22%) too high. In rev-vdW-DF2, 29 differences between them of over 0.2 eV (0.87 on average) were 58% off, and 86% had the right sign. So rev-vdW-DF2 missed our pass mark (0.2 eV and 25%, with differences under 50% off and 85% right in sign). RPBE met it. Trends between faces are barely tested. No measured case had a halogen, a precursor or a large ligand, or was on Mo or a silicide.", "In all 26 whole reactions that were checked against tabulated enthalpies (of metal halides, carbonyls and RuO₄), all four methods put the way from the gaseous precursor to the film too far uphill, by a mean 1.6 to 1.9 eV a molecule (47% to 57% of the mean size). Their spread doesn't show this error, and how it's shared among the steps is unknown.", "A random 162 steps were searched again on PET-MAD alone, about three times as hard and from another seed. In rev-vdW-DF2 its top was over 0.1 eV lower (about 14% of a typical barrier) in 24, and that much higher in 11. Only 10 of the lower ones were converged saddles that lead to the products, and those were at most 0.5 eV lower.", "As a test of the program alone, VASP made r²SCAN+rVV10 single points on the same structures for 1099 steps of smaller fragments without spin. Its barriers differed from our DFT code's by a mean 0.004 eV (0.6% of their mean size), and by at most 0.03."], "outcome": "The top is a saddle that was converged on DFT's forces, with a negative curvature along its mode. DFT relaxations from its two sides gave the structures before and after it. Those could stop at 0.05 eV/Å, so either may be a shelf and no true minimum.", "top_above_the_reactants_eV": {"rev-vdW-DF2": 0.1, "r²SCAN+rVV10": 0.11, "optB88-vdW": 0.13, "RPBE": 0.16, "range": "0.06 eV, 48% of their mean size (0.03 eV without RPBE)"}, "top_above_the_free_molecule_eV": {"rev-vdW-DF2": -4.47, "r²SCAN+rVV10": -5.38, "optB88-vdW": -4.16, "RPBE": -0.07, "range": "5.31 eV, 151% of their mean size (1.22 eV without RPBE)", "signs": "agree"}, "reaction_energy_eV": {"rev-vdW-DF2": -0.89, "r²SCAN+rVV10": -0.92, "optB88-vdW": -0.88, "RPBE": -1.42, "range": "0.54 eV, 53% of their mean size (0.04 eV without RPBE)", "signs": "agree"}, "rates": {"about": "By transition-state theory, at kT/h over the highest in free energy of the top and the two sides, with no tunnelling, diffusion or count of equivalent paths. Where two fragments meet, a constant is per site, and is to be multiplied by both coverages. The adsorbate's atoms vibrate harmonically on a rigid slab, with imaginary modes and those under 50 cm⁻¹ raised to that, which understates the entropy of what is loosely bound.", "°C": [200, 300, 400], "forward": {"rev-vdW-DF2_zero_point_change_to_the_top_eV": -0.08, "rev-vdW-DF2_prefactor_over_the_top_at_300_°C_per_s": "3.1e+12", "log10_rate_constant_per_s": {"rev-vdW-DF2": [12.3, 12.3, 12.4], "r²SCAN+rVV10": [12.1, 12.2, 12.3], "optB88-vdW": [11.9, 12.0, 12.1], "RPBE": [11.6, 11.8, 11.9], "range": [0.7, 0.5, 0.5], "range_without_RPBE": [0.4, 0.3, 0.3]}}, "backward": {"rev-vdW-DF2_zero_point_change_to_the_top_eV": -0.03, "rev-vdW-DF2_prefactor_over_the_top_at_300_°C_per_s": "6.1e+11", "log10_rate_constant_per_s": {"rev-vdW-DF2": [1.7, 3.4, 4.7], "r²SCAN+rVV10": [1.1, 3.0, 4.3], "optB88-vdW": [1.4, 3.2, 4.5], "RPBE": [-4.7, -1.8, 0.2], "range": [6.4, 5.2, 4.5], "range_without_RPBE": [0.6, 0.4, 0.4]}}, "from_the_gas": {"about": "Of an ideal gas that is trapped at every collision, and then either leaves or takes this step, on 15 sites a nm².", "collisions_per_site_and_s_at_10_Pa": [4300.0, 3900.0, 3600.0], "log10_chance_per_collision": {"rev-vdW-DF2": [0.0, 0.0, 0.0], "r²SCAN+rVV10": [0.0, 0.0, 0.0], "optB88-vdW": [0.0, 0.0, 0.0], "RPBE": [-6.7, -7.3, -7.6], "range": [6.7, 7.3, 7.6], "range_without_RPBE": [0.0, 0.0, 0.0]}}}, "in_rev-vdW-DF2": {"apart": {"Ru(acac)2(CO)2*": "Ru to 4 Ru; C to 1 Ru (×6); H to 1 Ru (×2); O to 1 Ru (×4); C to 2 Ru", "Ru(CH3C(O)CHC(CH2)O)(acac)(CO)2*": "Ru to 4 Ru; C to 1 Ru (×5); O to 1 Ru (×4); C to 2 Ru", "H*": "H to 3 Ru"}, "along_the_path": {"before": {"eV_against_the_top_on_the_structures_mesh": -0.1, "parting_C2–H5_Å": 1.17, "bonded": "Ru to 4 Ru; C to 1 Ru (×5); H to 1 Ru (×2); C to 2 Ru (×2); O to 1 Ru (×4)"}, "top": {"eV_against_the_top_on_the_structures_mesh": 0.0, "parting_C2–H5_Å": 1.45, "bonded": "Ru to 4 Ru; C to 1 Ru (×8); H to 1 Ru (×2); O to 1 Ru (×4)"}, "after": {"eV_against_the_top_on_the_structures_mesh": -0.61, "parting_C2–H5_Å": 2.69, "bonded": "Ru to 4 Ru; C to 1 Ru (×6); H to 2 Ru; O to 1 Ru (×4); H to 1 Ru"}}, "at_the_top": {"bonds_to_the_slab_Å": {"Ru1–Ru(s)": [2.72, 2.82, 2.85, 3.05], "C2–Ru(s)": [2.3], "H5–Ru(s)": [1.7], "C6–Ru(s)": [2.46], "O7–Ru(s)": [2.08], "C8–Ru(s)": [2.17], "C10–Ru(s)": [2.52], "H12–Ru(s)": [1.98], "O15–Ru(s)": [2.04], "C20–Ru(s)": [2.2], "O21–Ru(s)": [2.05], "C22–Ru(s)": [2.33], "C24–Ru(s)": [2.21], "O29–Ru(s)": [2.07], "C30–Ru(s)": [2.0]}, "own_bonds_Å": {"C2–C6": 1.46, "Ru1–O7": 2.11, "C6–O7": 1.36, "C6–C8": 1.45, "C8–C10": 1.44, "C10–C11": 1.5, "C11–H12": 1.15, "C10–O15": 1.32, "C16–C20": 1.51, "Ru1–O21": 2.09, "C20–O21": 1.39, "C20–C22": 1.45, "C22–C24": 1.46, "C24–C25": 1.52, "Ru1–O29": 2.15, "C24–O29": 1.4, "Ru1–C30": 2.16, "C30–O31": 1.18, "Ru1–C32": 1.88, "C32–O33": 1.16}, "bader_charge_e": -1.72, "bader_charges_e": {"Ru1": 0.93, "C2": -0.1, "C6": 0.51, "O7": -1.03, "C8": -0.12, "C10": 0.63, "C11": -0.03, "O15": -1.04, "C16": 0.04, "C20": 0.41, "O21": -1.0, "C22": -0.14, "C24": 0.4, "C25": 0.02, "O29": -1.02, "C30": 0.74, "O31": -1.1, "C32": 0.93, "O33": -1.1}, "work_function_eV": {"clean": 5.2, "with_it": 4.56}, "d_band_centre_of_the_bonded_atoms_when_clean_eV": -1.38, "largest_move_of_a_slab_atom_Å": 0.14, "wavenumbers_cm-1": "798i 45 55 57 84 98 104 118 130 138 156 162 170 184 193 210 219 225 248 258 264 274 282 291 303 324 342 353 378 378 393 403 408 413 420 431 449 457 470 496 506 514 525 539 554 608 637 649 780 781 814 857 858 876 899 934 950 985 993 1000 1006 1040 1073 1096 1119 1124 1190 1213 1228 1266 1272 1323 1342 1345 1378 1381 1392 1401 1409 1412 1415 1420 1476 1769 1781 1961 2397 2873 2908 2925 2954 2990 2997 3004 3026 3054 3056 3064 3077", "structure_Å": "Ru1 0.00 0.00 2.02; C2 2.90 -1.95 2.39; H3 3.76 -2.40 2.90; H4 1.95 -2.12 2.91; H5 2.63 -3.04 1.48; C6 3.12 -0.56 2.02; O7 2.08 0.29 1.82; C8 4.42 0.05 2.18; H9 5.18 -0.57 2.67; C10 4.72 1.46 2.08; C11 6.02 1.95 2.65; H12 6.68 2.58 1.95; H13 6.65 1.16 3.07; H14 5.79 2.71 3.42; O15 3.83 2.39 1.80; C16 -4.00 -1.15 3.06; H17 -4.54 -0.24 2.76; H18 -3.60 -1.00 4.08; H19 -4.70 -1.99 3.06; C20 -2.86 -1.38 2.09; O21 -2.08 -0.24 1.98; C22 -2.32 -2.72 1.98; H23 -2.95 -3.49 2.44; C24 -0.92 -3.12 1.87; C25 -0.46 -4.21 2.83; H26 -1.18 -5.04 2.86; H27 0.52 -4.61 2.53; H28 -0.36 -3.79 3.85; O29 0.05 -2.13 1.76; C30 -0.35 2.13 2.11; O31 -0.67 2.83 3.00; C32 0.09 0.15 3.88; O33 0.10 0.28 5.03; Ru(s) 2.00 0.43 -0.25; Ru(s) 0.28 -1.70 -0.25; Ru(s) -1.79 0.03 -0.03; Ru(s) -0.01 2.11 0.14; Ru(s) 2.96 -2.10 0.10; Ru(s) 4.72 -0.01 0.03; Ru(s) 6.41 2.13 0.03; Ru(s) 3.76 2.52 -0.23; Ru(s) -3.49 -2.04 0.09; Ru(s) -1.42 -3.74 -0.19"}}, "notes": ["Whatever has over nine atoms other than H is in a wider cell than the rest. Each energy is taken against its own cell's clean slab."], "run_times": ["a search for a fragment's poses with the learned potential PET-MAD (129 atoms): 2,880 s on 16 vCPUs (AMD EPYC).", "a search for a step's saddles with the learned potential PET-MAD, 2 runs (129 atoms): 1,191 to 2,087 s each on 16 vCPUs (AMD EPYC, Intel Xeon).", "rev-vdW-DF2 search for a saddle and its ends in our DFT code, with the learned potential PET-MAD choosing the steps, 2 runs (129 atoms): 1,935 to 2,155 s each on 16 vCPUs (AMD EPYC).", "rev-vdW-DF2 relaxation of a slab in our DFT code (96 atoms): 107 s on 16 vCPUs (Intel Xeon).", "rev-vdW-DF2 single point on a slab in our DFT code, with a search for lower electronic states, 3 runs (96 to 129 atoms): 41 to 631 s each on 16 vCPUs (AMD EPYC, Intel Xeon).", "r²SCAN+rVV10 single point on a slab in our DFT code, with a search for lower electronic states, 2 runs (96 to 129 atoms): 284 to 686 s each on 16 vCPUs (AMD EPYC, Intel Xeon).", "optB88-vdW single point on a slab in our DFT code, with a search for lower electronic states, 2 runs (96 to 129 atoms): 58 to 75 s each on 16 vCPUs (AMD EPYC).", "RPBE single point on a slab in our DFT code, with a search for lower electronic states, 2 runs (96 to 129 atoms): 48 to 72 s each on 16 vCPUs (AMD EPYC, Intel Xeon).", "searches for saddles and their ends with a learned potential, and not DFT (129 atoms): 26 s on one shared H100.", "rev-vdW-DF2 force constants of an adsorbate by finite differences in our DFT code, 6 runs (129 atoms): 1,017 to 1,848 s each on 16 vCPUs (AMD EPYC)."]}